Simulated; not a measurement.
{"formula": "VCrMn2", "space_group": "Fm-3m", "property": "magnetic ground state among collinear orders", "method": {"name": "r²SCAN", "program": "dft", "known_error": "On metals of V to Ni other than oxides and halides in our tests, it told rightly whether a magnet has a net moment or is an antiferromagnet in 82 of 96, made strong magnets' net moments 14% too large on average, and gave moments to 13 of 22 that have no magnetic order. Its competing phases and elements may have used any of our builds. Put on one zero, their energies agreed within 0.13 meV per atom in nine of ten, but about one magnetic run in fifty ended in another state."}, "notes": ["The moments are spins alone, and a site's is that within a sphere whose radius is about 0.4 of its atom's shortest bond.", "The polarisation is averaged over about 0.1 eV.", "In our tests r²SCAN made most magnetic metals' net moments too large, a few by over half. A weak moment can be several times too large, and even a large one may not be real.", "r²SCAN's large moments on Mn made several metals' volumes over 5% too large in our tests."], "caution": "Some of these results are doubtful; see the notes after them.", "values": {"magnetic_order": "ferrimagnetic", "kind_of_order_is_decided_in_this_method": true, "net_moment_μB_per_formula_unit": 1.0, "magnetisation_T": 0.21, "site_moments_μB": {"V": -2.08, "Cr": -2.98, "Mn": 3.35}, "spin_polarisation_at_fermi_level_percent": 99, "whole_band_gap_of_the_insulating_spin_eV": 0.34, "list_of_orders": [{"order": "the ground state's order (spins opposed in all of the Mn–V pairs at 2.62 Å, all of the Cr–Mn pairs at 2.62 Å and none of the Mn–Mn pairs at 3.02 Å)", "energy_meV_per_magnetic_atom": 0}, {"order": "Cr and Mn opposed to V (spins opposed in all of the Mn–V pairs at 2.62 Å, none of the Cr–Mn pairs at 2.62 Å and none of the Mn–Mn pairs at 3.02 Å)", "energy_meV_per_magnetic_atom": 355}, {"order": "spins opposed in half of the Mn–V pairs at 2.62 Å, half of the Cr–Mn pairs at 2.62 Å and 1/3 of the Mn–Mn pairs at 3.02 Å", "energy_meV_per_magnetic_atom": 364}]}, "structure": {"cell": {"a": 6.05}, "sites": [["V", "4a", 0, 0, 0], ["Cr", "4b", 0.5, 0.5, 0.5], ["Mn", "8c", 0.25, 0.25, 0.25]], "relaxed_in": "r²SCAN", "starting_structure": "a calculated one from the Alexandria database"}, "ground_state": {"method": "r²SCAN", "program": "dft", "energy_above_hull_meV_per_atom": 0}, "notes_on_the_results": {"notes": ["By their coarse meshes of k-points, the list's energies can be several meV off.", "Spins are opposed in all of the Cr–Mn pairs at 2.62 Å and in all of the Mn–V pairs at 2.62 Å.", "This is the lowest state found from nine collinear starts. The list's distances and energies, per V or Cr or Mn atom, are from rougher runs with fewer k-points, on the structure relaxed from parallel spins. Some spins of a parallel start turned over by themselves, so there is no relaxed parallel state to compare with. The list leaves out further states, from +418 up.", "It is a half-metal, with its gap in the minority spin."]}}